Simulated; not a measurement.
{"reaction": "[Hg(C₂H₅NO₂)(OH)(H₂O)]⁺ + C₂H₄NO₂⁻ ⇌ [Hg(C₂H₄NO₂)₂] + 2 H₂O", "what": "Binding of C₂H₄NO₂⁻, to give Hg(II) with 2 × glycinate, at a net charge of 0", "ligand": {"name": "glycinate", "as_a_neutral_molecule": "C₂H₅NO₂", "SMILES_without_its_movable_protons,_and_with_its_donors_numbered": "[NH2:1]CC([O-:2])=[O:3]"}, "about": "An equilibrium in water at 25 °C and infinite dilution, of the sort that decides what wet etches, cleans and polishes dissolve and keep in solution. A complex here has one central atom, and is given in its lowest form found, with whatever number of bound waters that has. Ions and ligands are crossed to fill series, so many of these species would really precipitate, polymerise or react further, or form too slowly to be seen, and none of that is considered.", "series": ["Binding of C₂H₄NO₂⁻, to give M(II) with 2 × glycinate, at a net charge of 0", "Binding of L, with a charge of −1, to give Hg(II) with 2 × L, at a net charge of 0", "Binding of C₂H₄NO₂⁻, to give Hg(II) with n × glycinate, at a net charge of +2 − n"], "method": {"solvent": "There are two models of the water, both inside a continuum. The fuller one gives each solute 12 explicit outer waters, beyond any that are bound to its centre. The other has no outer waters. The continuum has no hydrogen bonds, and hydrates small or highly charged ions too weakly, so without outer waters a reaction that neutralises charge is often too favourable by many powers of ten.", "structures": "The learned potential OrbMol-v2, with a cheap continuum and corrections from DFT, searched the number of bound waters, the donors, the protons' places, the shape and the conformation. The lowest forms were then relaxed in B3LYP-D4 by PySCF, in C-PCM water with SMD's radii, with def2-SVP on H to F, def2-TZVP on heavier atoms (less the main groups' f functions), and diffuse functions on N, chalcogens and halogens. They were ranked by their free energy in ωB97M-V, the main method, less 8 kJ/mol for each bound water, which is our estimate of its gain from outer waters. The lowest was given outer waters, as were any close second and any likely form with one or two more bound waters, which may last only among outer ones. The lowest of those was then taken, by that method and the potential's vibrations, or by DFT's own where those were in doubt. It's used in every method. The model with no outer waters uses the form from which that cluster was begun, which needn't be its own lowest. Except under its clusters, a species is described below as it is with no outer waters.", "outer_waters": "The learned potential searched about 250 arrangements of the outer waters on that form, and B3LYP-D4 relaxed the whole of the likeliest cluster in which the solute keeps its protons and ligands. Its vibrations are from one-sided differences of DFT's forces, less the potential's estimate of their anharmonic error. A solute X has the chemical potential of X(H₂O)₁₂, less that of (H₂O)₁₂ at a twelfth of the liquid's concentration. One minimum so stands for the liquid's many arrangements. Bound waters may come off as it relaxes, which leaves more than 12 outer ones, and those further ones are subtracted at water's own chemical potential. The solute's conformation isn't searched again among the waters, so it may keep an inner hydrogen bond that they would really open. A free ligand, or an ion with only water's ligands, usually has the mean of two or three independent searches. Any CCSD(T) value with outer waters is ωB97M-V's, plus what CCSD(T) changes in the reaction without them, in which each proton is for this counted as H₃O⁺ less H₂O. There is none if a species has another form among the waters.", "free_energies": "All methods share the terms for nuclear motion: a rigid rotor with B3LYP-D4's unscaled harmonic vibrations, from differences of its forces, with Grimme's free-rotor entropy for modes under about 100 cm⁻¹. Small imaginary wavenumbers, which waters' nearly free turns often give, count as real. The terms include the spin's multiplicity and the symmetry number, which for a complex and its clusters is that of its donors on the nearest ideal polyhedron, halved if it's chiral and its ligand isn't. A linear complex has the whole molecule's, if that is larger. Other forms, conformers and orbital degeneracy aren't counted. Solutes are at 1 mol/L, and water is the pure liquid.", "energies": "Final energies are single points by PySCF, in the def2-TZVPD basis with density fitting, in SMD's continuum of water at 25 °C, with SMD18's radii for Br and I and at least 2 Å for each metal. Elements past Kr have def2's scalar-relativistic core potentials, and there is no other relativity, no spin–orbit coupling and no counterpoise correction. The second continuum is C-PCM, with 1.2 times the van der Waals radii (1.32 Å for H, and at least 2.4 Å for metals) and no surface tensions. The values in a vacuum are on the same structures. There most ions with two or more negative charges don't bind their last electrons, which only the basis holds in. CCSD(T) is a composite estimate of its basis limit in a vacuum, with ωB97M-V's solvation energy added: Hartree–Fock in quadruple zeta, MP2's correlation extrapolated from triple and quadruple zeta (both by PySCF), and Psi4's DLPNO-CCSD(T) less its local MP2 in triple zeta, with its normal cut-offs, but for a tight one on pairs and looser ones on triples. The bases are jun-cc-pV(n+d)Z for H, B to F and Al to Cl, cc-pwCVnZ for the d block, and aug-cc-pwCVnZ less its highest diffuse shell for the heavier p block, with core potentials from Cu on. The d block's outer cores and the heavier p block's d shells are correlated, and other cores are frozen. On 14 small reactions of ours, the local approximation was 0.014 eV (0.6% of their mean size) from canonical CCSD(T) on average, and at most 0.04 eV (3%), and bound every complex a little too weakly.", "water": "With outer waters, a water molecule's chemical potential is the step from (H₂O)₁₂ to (H₂O)₁₃, by the means of about 16 searches of each. Without them, it's that of one molecule in the continuum, at 55.34 mol/L.", "properties": "Charges, spins and Wiberg's bond orders are of ωB97M-V's orbitals in SMD, in intrinsic atomic orbitals that are built on the free atoms' Hartree–Fock orbitals. The frontier levels are that calculation's too, where the lowest empty one is often a diffuse state, and the dipole is about the centre of mass.", "tests": "Of 464 species that were searched again with twice the starts, 13 came out over 14 kJ/mol lower with outer waters, which is 2.5 powers of ten in a constant, and 13 as much higher. The largest fall was 25 kJ/mol. Of 925 searches of outer waters on ions that had several, 1 ended over 25 kJ/mol above their middle one, or the lower of two. Such a stray is left out, but wouldn't be noticed in a complex with a ligand, which nearly always has only one. In 189 reactions with no outer waters, ωB97M-V/def2-QZVPPD was 2.9 kJ/mol from the main method on average (4.2% of their free energies' mean size). In 189 reactions with no outer waters, ωB97M-V by Psi4 was 0.9 kJ/mol from the main method on average (1.3% of their free energies' mean size).", "runs": "The runs below include those on rival forms, whose warnings needn't apply to the forms that are used."}, "results": [{"model": "with 12 outer waters", "equation": "[Hg(C₂H₅NO₂)(OH)(H₂O)]⁺ + C₂H₄NO₂⁻ ⇌ [Hg(C₂H₄NO₂)₂] + 2 H₂O", "known_error": "Against 553 binding constants that were measured, or follow from measured constants, ωB97M-V's values with 12 outer waters were 2.5 powers of ten off on average (50% of their mean size), with a mean error of +1.8. The other methods' average misses were: PBE0-D3(BJ) 3.3, r²SCAN-D4 2.9, CCSD(T) 2.5 (on 131). Between like-charged cases that differ only in the ion or the ligand, the 2741 changes were off by 67% of their measured mean size, and 92% of the 1754 of a power of ten or more had the right sign. Within one oxidation state, the 2708 changes were off by 67% of their measured mean size, and 92% of the 1736 of a power of ten or more had the right sign. The check of ωB97M-V, whose marks were 2 powers of ten, 50% and 85%, was missed. For the 172 with a ligand that we class, like this one, as binding by two donors, the mean error was +2.3, with a standard deviation of 1.8. For the 47 with this case's charges, the mean error was +0.0, with a standard deviation of 2.1. For the 16 with this ion, the mean error was +0.4, with a standard deviation of 3.3. For the 20 with this ligand, the mean error was +0.5, with a standard deviation of 1.9.", "scatter": "Independent searches of one solute's outer waters scatter by about 6 kJ/mol, which here is a standard deviation of about 1.5 in the value.", "log₁₀ K of binding": {"ωB97M-V": 9.5, "PBE0-D3(BJ)": 11.2, "r²SCAN-D4": 8.8}, "agreement": "The 3 methods agree in sign, and span 2.4, or 25% of ωB97M-V's value. They share the structures and the model of the water, whose errors aren't in that spread."}, {"model": "with no outer waters", "equation": "[Hg(C₂H₅NO₂)(OH)]⁺ + C₂H₄NO₂⁻ + H₂O ⇌ [Hg(C₂H₄NO₂)₂(H₂O)₂]", "known_error": "Against 553 binding constants that were measured, or follow from measured constants, ωB97M-V's values with no outer waters were 9.3 powers of ten off on average (185% of their mean size), with a mean error of +9.3. The other methods' average misses were: PBE0-D3(BJ) 10.0, r²SCAN-D4 10.1, LC-ωPBE-D3(BJ) 10.4, CCSD(T) 9.1 (on 188). Between like-charged cases that differ only in the ion or the ligand, the 2741 changes were off by 121% of their measured mean size, and 93% of the 1754 of a power of ten or more had the right sign. Within one oxidation state, the 2708 changes were off by 120% of their measured mean size, and 93% of the 1736 of a power of ten or more had the right sign. The check of ωB97M-V, whose marks were 2 powers of ten, 50% and 85%, was missed. For the 172 with a ligand that we class, like this one, as binding by two donors, the mean error was +9.8, with a standard deviation of 4.6. For the 47 with this case's charges, the mean error was +7.4, with a standard deviation of 4.2. For the 16 with this ion, the mean error was +5.6, with a standard deviation of 5.1. For the 20 with this ligand, the mean error was +7.0, with a standard deviation of 3.0.", "log₁₀ K of binding": {"ωB97M-V": 11.2, "PBE0-D3(BJ)": 10.5, "r²SCAN-D4": 11.6, "LC-ωPBE-D3(BJ)": 10.6, "CCSD(T)": 8.8}, "agreement": "The 5 methods agree in sign, and span 2.8, or 25% of ωB97M-V's value. They share the structures and the model of the water, whose errors aren't in that spread.", "in_another_continuum": {"ωB97M-V in C-PCM": 16.4}}], "free_energy's_parts_kJ_per_mol": {"ωB97M-V energy in a vacuum": -519.5, "ωB97M-V SMD solvation": 391.3, "B3LYP-D4 nuclear motion, with spin and symmetry": 64.1, "total with no outer waters": -64.1, "ωB97M-V change to the model with outer waters": 9.8, "total with 12 outer waters": -54.3}, "species": [{"species": "[Hg(C₂H₅NO₂)(OH)]⁺", "spin": "singlet", "coordination_number": 3, "shape": "distorted T-shaped", "opposite_each_other": ["OH and amine N of C₂H₅NO₂"], "bonds_to_the_centre": [{"donor": "amine N of C₂H₅NO₂", "B3LYP-D4_lengths_Å": [2.109], "ωB97M-V_bond_orders": [0.38]}, {"donor": "carboxyl O of C₂H₅NO₂", "B3LYP-D4_lengths_Å": [2.794], "ωB97M-V_bond_orders": ["under 0.03"]}, {"donor": "OH", "B3LYP-D4_lengths_Å": [1.994], "ωB97M-V_bond_orders": [0.49]}], "ωB97M-V_charges_e": {"Hg": 1.33, "C₂H₅NO₂": 0.3, "OH": -0.63}, "the_ligands'_movable_protons_are_on": {"carboxyl O": 1}, "most_positive_proton": {"on": "O", "ωB97M-V_charge_e": 0.44, "B3LYP-D4_bond_length_Å": 0.978}, "ωB97M-V_levels_eV": {"highest filled": -11.094, "lowest empty": 0.189}, "ωB97M-V_dipole_D": 11.24, "ωB97M-V_SMD_solvation_energy_kJ_per_mol": -341.2, "CCSD_T1_diagnostic": 0.0158, "B3LYP-D4_zero_point_energy_kJ_per_mol": 250.5, "symmetry_number": 1, "searched": {"relaxations by the learned potential": 176, "constitutions ranked by DFT": 32, "forms that DFT began to relax": 9}, "other_forms": [{"form": "[Hg(C₂H₅NO₂)(OH)]⁺", "spin": "singlet", "shape": "linear", "donors": {"carboxyl O of C₂H₅NO₂": 1, "OH": 1}, "the_ligands'_movable_protons_are_on": {"amine N": 1}, "free_energy_above_it_with_no_outer_waters_kJ_per_mol": {"ωB97M-V": 1.8, "PBE0-D3(BJ)": 1.5, "r²SCAN-D4": -4.3, "LC-ωPBE-D3(BJ)": 2.1}}, {"form": "[Hg(C₂H₅NO₂)(OH)(H₂O)]⁺", "spin": "singlet", "shape": "T-shaped", "donors": {"carboxyl O of C₂H₅NO₂": 1, "H₂O": 1, "OH": 1}, "the_ligands'_movable_protons_are_on": {"amine N": 1}, "free_energy_above_it_with_no_outer_waters_kJ_per_mol": {"ωB97M-V": 10.7, "PBE0-D3(BJ)": 12.4, "r²SCAN-D4": 3.1, "LC-ωPBE-D3(BJ)": 13.7}}], "forms_compared_with_outer_waters": {"about": "Each is from its own search, and as DFT left it. Their free energies are by ωB97M-V and the learned potential's vibrations, and are unsure by about 10 kJ/mol. ", "forms": [{"form": "[Hg(C₂H₅NO₂)(OH)(H₂O)]⁺", "spin": "singlet", "shape": "seesaw", "donors": {"amine N of C₂H₅NO₂": 1, "carboxyl O of C₂H₅NO₂": 1, "OH": 1, "H₂O": 1}, "the_ligands'_movable_protons_are_on": {"carboxyl O": 1}, "free_energy_kJ_per_mol": 0}, {"form": "[Hg(C₂H₅NO₂)(OH)]⁺", "spin": "singlet", "shape": "T-shaped", "donors": {"amine N of C₂H₅NO₂": 1, "carboxyl O of C₂H₅NO₂": 1, "OH": 1}, "the_ligands'_movable_protons_are_on": {"carboxyl O": 1}, "free_energy_kJ_per_mol": 13}, {"form": "[Hg(C₂H₅NO₂)(OH)]⁺", "spin": "singlet", "shape": "linear", "donors": {"carboxyl O of C₂H₅NO₂": 1, "OH": 1}, "the_ligands'_movable_protons_are_on": {"amine N": 1}, "free_energy_kJ_per_mol": 21}, {"form": "[Hg(C₂H₅NO₂)(OH)(H₂O)₂]⁺", "spin": "singlet", "shape": "seesaw", "donors": {"carboxyl O of C₂H₅NO₂": 1, "H₂O": 2, "OH": 1}, "the_ligands'_movable_protons_are_on": {"amine N": 1}, "free_energy_kJ_per_mol": 22}]}, "its_clusters_with_outer_waters": [{"its_form_in_this_cluster": {"form": "[Hg(C₂H₅NO₂)(OH)(H₂O)]⁺", "spin": "singlet", "shape": "seesaw", "donors": {"amine N of C₂H₅NO₂": 1, "carboxyl O of C₂H₅NO₂": 1, "OH": 1, "H₂O": 1}, "the_ligands'_movable_protons_are_on": {"carboxyl O": 1}}, "hydrogen_bonds_given_to_the_outer_waters": 6, "hydrogen_bonds_taken_from_them": 4, "ωB97M-V_charge_on_them_e": 0.14, "B3LYP-D4_bonds_to_the_centre_Å": {"amine N of C₂H₅NO₂": [2.117], "carboxyl O of C₂H₅NO₂": [2.69], "OH": [2.027], "H₂O": [2.708]}, "ωB97M-V_chemical_potential_less_that_with_no_outer_waters_kJ_per_mol": -17.4}]}, {"species": "C₂H₄NO₂⁻", "spin": "singlet", "most_positive_proton": {"on": "N", "ωB97M-V_charge_e": 0.298, "B3LYP-D4_bond_length_Å": 1.021}, "ωB97M-V_most_negative_donor's_charge_e": -0.8, "ωB97M-V_levels_eV": {"highest filled": -9.152, "lowest empty": 1.204}, "ωB97M-V_dipole_D": 8.14, "ωB97M-V_SMD_solvation_energy_kJ_per_mol": -314.9, "CCSD_T1_diagnostic": 0.0159, "B3LYP-D4_zero_point_energy_kJ_per_mol": 174.2, "symmetry_number": 1, "searched": {"relaxations by the learned potential": 132, "constitutions ranked by DFT": 1, "forms that DFT began to relax": 1}, "its_clusters_with_outer_waters": [{"hydrogen_bonds_given_to_the_outer_waters": 0, "hydrogen_bonds_taken_from_them": 6, "ωB97M-V_charge_on_them_e": -0.44, "ωB97M-V_chemical_potential_less_that_with_no_outer_waters_kJ_per_mol": -21.5}, {"hydrogen_bonds_given_to_the_outer_waters": 0, "hydrogen_bonds_taken_from_them": 6, "ωB97M-V_charge_on_them_e": -0.46, "ωB97M-V_chemical_potential_less_that_with_no_outer_waters_kJ_per_mol": -17.7}, {"hydrogen_bonds_given_to_the_outer_waters": 0, "hydrogen_bonds_taken_from_them": 5, "ωB97M-V_charge_on_them_e": -0.42, "ωB97M-V_chemical_potential_less_that_with_no_outer_waters_kJ_per_mol": -10.9}]}, {"species": "[Hg(C₂H₄NO₂)₂(H₂O)₂]", "spin": "singlet", "coordination_number": 6, "shape": "distorted octahedral", "opposite_each_other": ["H₂O and carboxyl O of C₂H₄NO₂", "H₂O and carboxyl O of C₂H₄NO₂", "amine N of C₂H₄NO₂ and amine N of C₂H₄NO₂"], "bonds_to_the_centre": [{"donor": "amine N of C₂H₄NO₂", "B3LYP-D4_lengths_Å": [2.173, 2.173], "ωB97M-V_bond_orders": [0.33, 0.33]}, {"donor": "carboxyl O of C₂H₄NO₂", "B3LYP-D4_lengths_Å": [2.562, 2.565], "ωB97M-V_bond_orders": [0.06, 0.06]}, {"donor": "H₂O", "B3LYP-D4_lengths_Å": [2.794, 2.795], "ωB97M-V_bond_orders": ["under 0.03", "under 0.03"]}], "ωB97M-V_charges_e": {"Hg": 1.37, "C₂H₄NO₂, on average": -0.71, "H₂O, on average": 0.02}, "most_positive_proton": {"on": "O", "ωB97M-V_charge_e": 0.418, "B3LYP-D4_bond_length_Å": 0.97}, "ωB97M-V_levels_eV": {"highest filled": -9.654, "lowest empty": 0.469}, "ωB97M-V_dipole_D": 20.37, "ωB97M-V_SMD_solvation_energy_kJ_per_mol": -295.6, "CCSD_T1_diagnostic": 0.0158, "B3LYP-D4_zero_point_energy_kJ_per_mol": 486.1, "symmetry_number": 1.0, "searched": {"relaxations by the learned potential": 264, "constitutions ranked by DFT": 32, "forms that DFT began to relax": 9}, "other_forms": [{"form": "[Hg(C₂H₄NO₂)₂]", "spin": "singlet", "shape": "seesaw", "donors": {"amine N of C₂H₄NO₂": 2, "carboxyl O of C₂H₄NO₂": 2}, "free_energy_above_it_with_no_outer_waters_kJ_per_mol": {"ωB97M-V": -16.3, "PBE0-D3(BJ)": -19.3, "r²SCAN-D4": -13.8, "LC-ωPBE-D3(BJ)": -21.9}}, {"form": "[Hg(C₂H₄NO₂)₂(H₂O)]", "spin": "singlet", "shape": "seesaw", "donors": {"amine N of C₂H₄NO₂": 2, "carboxyl O of C₂H₄NO₂": 1, "H₂O": 1}, "free_energy_above_it_with_no_outer_waters_kJ_per_mol": {"ωB97M-V": 0.2, "PBE0-D3(BJ)": -5.2, "r²SCAN-D4": -0.4, "LC-ωPBE-D3(BJ)": -3.9}}], "B3LYP-D4_harmonic_wavenumbers_cm⁻¹": "54i 15 17 31 35 38 44 50 66 80 103 105 115 119 128 159 161 218 235 239 251 260 270 423 467 496 501 579 581 658 666 721 726 897 897 965 967 1065 1067 1119 1123 1164 1168 1309 1312 1359 1360 1404 1405 1447 1448 1571 1571 1576 1580 1597 1600 3077 3078 3139 3139 3473 3474 3538 3540 3766 3767 3846 3846", "B3LYP-D4_atoms_Å": "Hg 0.000 0.000 0.000; N -1.991 -0.845 0.207; C -3.062 -0.019 -0.386; C -2.665 0.682 -1.697; O -3.611 1.107 -2.400; O -1.435 0.818 -1.959; H -2.181 -1.018 1.198; H -1.955 -1.764 -0.245; H -3.956 -0.633 -0.565; H -3.327 0.769 0.335; N 2.036 0.730 -0.201; C 2.224 2.129 0.233; C 1.391 2.524 1.465; O 0.397 1.807 1.776; O 1.748 3.570 2.055; H 2.339 0.614 -1.172; H 2.617 0.099 0.360; H 3.286 2.319 0.443; H 1.916 2.790 -0.591; O 0.957 -1.900 1.811; O 0.691 -2.161 -1.631; H 0.726 -1.552 2.686; H 1.644 -2.316 -1.533; H 0.599 -1.802 -2.527; H 0.405 -2.692 1.715", "its_clusters_with_outer_waters": [{"its_form_in_this_cluster": {"form": "[Hg(C₂H₄NO₂)₂]", "spin": "singlet", "shape": "seesaw", "donors": {"amine N of C₂H₄NO₂": 2, "carboxyl O of C₂H₄NO₂": 2}}, "hydrogen_bonds_given_to_the_outer_waters": 4, "hydrogen_bonds_taken_from_them": 5, "ωB97M-V_charge_on_them_e": -0.15, "B3LYP-D4_bonds_to_the_centre_Å": {"amine N of C₂H₄NO₂": [2.13, 2.131], "carboxyl O of C₂H₄NO₂": [2.571, 2.584]}, "ωB97M-V_chemical_potential_less_that_with_no_outer_waters_kJ_per_mol": -15.2}], "the_first_cluster's_B3LYP-D4_atoms_Å": "Hg 0.000 0.000 0.000; N -1.768 -1.029 0.596; C -3.031 -0.566 -0.008; C -2.905 -0.049 -1.444; O -3.944 -0.032 -2.139; O -1.769 0.368 -1.829; H -1.839 -0.997 1.632; H -1.568 -2.012 0.345; H -3.772 -1.377 0.016; H -3.424 0.269 0.593; N 1.896 0.739 -0.630; C 2.369 1.967 0.034; C 1.966 2.086 1.509; O 0.901 1.516 1.888; O 2.707 2.785 2.241; H 1.865 0.884 -1.655; H 2.536 -0.055 -0.458; H 3.462 2.034 -0.047; H 1.934 2.836 -0.483; O 1.535 -2.741 1.794; O 1.082 -2.882 -2.012; H 1.251 -2.020 2.405; H 1.823 -2.466 -1.519; H 0.691 -2.177 -2.582; H 0.734 -3.029 1.304; O -1.704 -1.272 -5.757; H -2.427 -0.667 -5.438; H -2.117 -2.146 -5.829; O -2.220 2.913 -5.049; H -1.639 2.896 -5.825; H -1.608 2.884 -4.269; O -0.523 -3.557 0.050; H -0.786 -4.487 -0.009; H 0.021 -3.371 -0.764; O -3.561 0.477 -4.831; H -3.681 0.334 -3.860; H -3.109 1.350 -4.910; O 3.044 -1.866 -0.267; H 3.928 -2.260 -0.234; H 2.567 -2.191 0.545; O 2.180 0.087 5.734; H 2.249 1.047 5.490; H 1.632 0.070 6.533; O 2.306 2.690 4.917; H 2.432 2.738 3.930; H 3.043 3.195 5.291; O -1.898 -0.926 3.478; H -0.914 -0.877 3.591; H -2.151 -1.789 3.839; O -0.662 2.705 -2.808; H 0.193 2.315 -3.095; H -1.138 1.938 -2.421; O 0.807 -0.684 3.485; H 0.887 0.146 2.960; H 1.287 -0.495 4.329; O 1.580 1.177 -3.470; H 2.235 1.249 -4.180; H 1.040 0.366 -3.664; O -0.099 -0.931 -3.569; H -0.755 -0.503 -2.973; H -0.611 -1.135 -4.391"}], "run_times": ["a search by a learned potential (OrbMol-v2, with a cheap continuum), with single points and forces by B3LYP-D4 in C-PCM water in PySCF (25 atoms): 727 s on 8 vCPUs (AMD EPYC).", "relaxation of the likeliest forms by B3LYP-D4 in C-PCM water, in PySCF (22 atoms): 502 s on 8 vCPUs (AMD EPYC).", "a search by a learned potential (OrbMol-v2, with a cheap continuum), with single points by B3LYP-D4 in C-PCM water in PySCF, 2 runs (3 to 9 atoms): 18 to 51 s each on 8 vCPUs (AMD EPYC).", "relaxation of the likeliest forms by B3LYP-D4 in C-PCM water, in PySCF, 2 runs (3 to 9 atoms): 17 to 30 s each on 4 vCPUs (AMD EPYC).", "vibrations by B3LYP-D4 in C-PCM water, in PySCF, 4 runs (3 to 13 atoms): 5 to 372 s each on 4 vCPUs (AMD EPYC, Intel Xeon).", "def2-TZVPD single points in PySCF, in four functionals in SMD water, and in ωB97M-V also in C-PCM and a vacuum, 10 runs (3 to 25 atoms): 11 to 1,172 s each on 4 vCPUs (AMD EPYC, Intel Xeon).", "vibrations by B3LYP-D4 in C-PCM water, in PySCF, 4 runs (16 to 25 atoms): 215 to 1,054 s each on 16 vCPUs (AMD EPYC).", "a search for forms with more bound waters by a learned potential (OrbMol-v2, with a cheap continuum), with single points by B3LYP-D4 in C-PCM water in PySCF (19 atoms): 72 s on 8 vCPUs (Intel Xeon).", "a search of outer waters by a learned potential (OrbMol-v2, with a cheap continuum), 9 runs (45 to 61 atoms): 724 to 1,439 s each on 32 vCPUs (AMD EPYC, Intel Xeon).", "relaxation with outer waters by B3LYP-D4 in C-PCM water, in PySCF, 8 runs (45 to 55 atoms): 525 to 1,113 s each on 16 vCPUs (AMD EPYC).", "def2-TZVPD single points in PySCF, in three functionals in SMD water, 7 runs (45 to 52 atoms): 602 to 1,622 s each on 16 vCPUs (AMD EPYC, Intel Xeon).", "vibrations with outer waters by B3LYP-D4 in C-PCM water, in PySCF, 8 runs (45 to 61 atoms): 1,414 to 4,718 s each on 32 vCPUs (AMD EPYC, Intel Xeon).", "a search by a learned potential (OrbMol-v2, with a cheap continuum), with single points and forces by B3LYP-D4 in C-PCM water in PySCF (31 atoms): 850 s on 16 vCPUs (AMD EPYC).", "relaxation of the likeliest forms by B3LYP-D4 in C-PCM water, in PySCF (28 atoms): 1,518 s on 16 vCPUs (Intel Xeon).", "def2-TZVPD single points in PySCF, in three functionals in SMD water, 2 runs (55 to 61 atoms): 709 to 1,482 s each on 32 vCPUs (AMD EPYC).", "relaxation with outer waters by B3LYP-D4 in C-PCM water, in PySCF (61 atoms): 2,133 s on 32 vCPUs (Intel Xeon)."]}